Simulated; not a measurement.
{"formula": "Ca(SCN)2", "space_group": "C2/c", "property": "point defect", "of": {"defect": "Eu on Ca's site"}, "method": {"name": "r²SCAN supercell at one k-point, searched from several starting structures in PBEsol, relaxed in VASP, given its energies by single points in our DFT code, corrected for its size, and set against HSE06's band edges", "program": "VASP 6.6.1 for the supercells' structures, with our DFT code for their energies, our DFT code for the band edges and the permittivity, and pydefect 0.10.1 for the correction", "known_error": "Levels of a 4f shell weren't checked against measurement, but in r²SCAN Eu's lay 1.1 and 2.9 eV nearer the valence band, in two crystals, than an empirical model of spectra puts them; formation energies were 0.5 eV off for Schottky and Frenkel pairs, nearly all in halides, and a like calculation of neutral oxygen vacancies was 0.8 eV off. All those tests but the oxygen vacancies' had VASP's energies for the supercells, and not our DFT code's. The cells weren't relaxed again in our DFT code, which would usually change the energies only slightly. A capture's relaxation and emission peak are more sensitive to that."}, "notes": ["Charges from +1 to −1 were calculated, in a supercell of 56 atoms whose images lie 10.1 Å apart. There, at one mean-value k-point, away from Γ, VASP relaxed ten defect structures with PBEsol, and then, with r²SCAN, the best at each charge that the defect held. A relaxation stops, often at its first step in the second functional, once it is predicted to gain under 4 meV more in the first or 8 meV in the second, and that gain is counted. One that runs out of steps may have up to 50 meV left. The size correction (after Kumagai and Oba) uses a static permittivity of 5.7 to 8.6 by axis.", "Where Eu has a partly filled d or f shell, its levels are less sure, since r²SCAN misplaces such a shell. Spin–orbit coupling is left out, though it is strong in the f shell of Eu.", "Each charge's spin was set by Hund's rule. Only the nearest neighbours are listed, so longer bonds may be left out. HSE06 often makes so wide a gap too narrow, by a few tenths of an eV or, in the widest, by over 2 eV, so levels may lie further from one edge or both than is given, and one just inside the true gap may be missed. The edges' error also passes into the formation energies of charged states, and of those with a shallow or localised carrier.", "The remaining notes are on the crystal's structure and ground state.", "The gap in r²SCAN is typically 20 to 30% too narrow, by our tests."], "caution": "Some of these results are doubtful; see the notes after them.", "values": {"host_band_gap_eV": 4.6, "stable_charges": [1, 0], "transition_levels": [{"charges": "+1/0", "above_valence_band_eV": 1.06, "below_conduction_band_eV": 3.54}], "formation_energy_with_fermi_level_at_valence_band_top_eV": {"+1": -0.99, "0": 0.07}, "formation_energy_with_fermi_level_in_mid_gap_eV": 0.07, "growth_for_these_energies": {"chemical_potentials_from_elements_at_0_K_eV": {"Eu": -5.11, "Ca": -4.92}, "in_equilibrium_with": ["the phases into which the crystal would decompose, in its place", "elemental S", "solid CaS from the Materials Project", "solid Eu₃S₄ from the Materials Project"]}, "unpaired_electrons": {"+1": 6, "0": 7}, "capture_of_a_carrier": {"charge_before": 1, "captures": "electron", "zero_phonon_line_eV": 3.54, "relaxation_energy_eV": 0.39, "mean_phonon_energy_meV": 63, "huang_rhys_factor": null, "classical_barrier_to_nonradiative_capture_eV": null, "emission_peak_if_radiative_eV": 3.15, "emission_width_at_300_K_eV": 0.4}}, "structure": {"cell": {"a": 9.754, "b": 6.404, "c": 7.761, "beta": 90.29}, "sites": [["Ca", "4e", 0, 0.0883, 0.25], ["C", "8f", 0.1162, 0.3599, 0.8979], ["N", "8f", 0.0566, 0.2128, 0.95], ["S", "8f", 0.2006, 0.4426, 0.3233]], "relaxed_in": "r²SCAN", "starting_structure": "a measured one from the Crystallography Open Database"}, "ground_state": {"method": "r²SCAN", "program": "our DFT code", "energy_above_hull_meV_per_atom": 193, "magnetic_order": "none"}, "notes_on_the_results": {"notes": ["Aligned by the mean electrostatic potential, HSE06's valence-band top lies 0.38 eV below r²SCAN's, and its conduction-band bottom 0.37 eV above r²SCAN's, whose gap is 3.84 eV with the supercell's settings. Unless it is said below, a deep level stays put while those edges move, so its depth changes by that edge's shift.", "The formation energies and levels are from single points in our DFT code with r²SCAN, at the same k-point, on the structures that VASP relaxed: the perfect cell's and the defect's at charges of +1 and 0. The elements' energies are our DFT code's too, as the chemical potentials are. The structures, the spins, the orbitals that decide which states count and the relaxation that follows a capture are VASP's. So are r²SCAN's own gap and band edges above, and the energy by which the perfect crystal traps a carrier, which therefore compares only roughly with the energies here.", "At a charge of +1, with six unpaired electrons and 94% of the atoms' spin on one Eu, it has 4 N at 2.52 Å and 4 S at 3.01 to 3.08 Å, where Ca had 4 N at 2.53 Å and 4 S at 3.05 to 3.12 Å. At a charge of 0, with seven unpaired electrons and 98% of the atoms' spin on one Eu, it has 4 N at 2.60 to 2.64 Å and 4 S at 3.06 to 3.15 Å, where Ca had 4 N at 2.53 Å and 4 S at 3.05 to 3.12 Å.", "By these energies the crystal can't form from N₂ at 1000 K and 1 bar (−1.03 eV for N), so, of the growths that its competing phases allow, the one that needs the least of that gas is taken, whether or not it is the best. These energies put the crystal 188 meV per atom above its competing phases of other formulas, so it is taken as level with them, which narrows the chemical potentials' range or fixes them.", "At a charge of +1 the defect can capture an electron from the conduction-band bottom, which frees 3.54 eV. The atoms then move, by 1.4 amu^½ Å in mass-weighted distance, and give 0.39 eV to phonons, so the emission peaks at 3.15 eV. Of that relaxation, 0.27 eV is the correction for the cell's size, mostly for the ions' polarisation beyond it. The motion and its forces are only those within the cell. By the forces that set off that motion, the phonons' mean energy is 63 meV. That makes the band 0.37 eV wide at half its height in the cold, and 0.40 eV at 300 K. The classical barrier to capture and the Huang–Rhys factor are too sensitive to the small forces that were left on the initial structure to be given. Any error in HSE06's gap passes into these energies. Stiff modes rule the phonons' mean energy, so a Huang–Rhys factor made from it would be a lower bound. This isn't the light of a transition within Eu's own d or f shells, which wasn't calculated. The electron is taken from its band's edge, though by this method it first traps itself in this crystal, by 0.67 eV, which would lower the zero-phonon line by as much. In our tests in GaN, this method's emission peaks were 0.15 to 0.9 eV too low.", "With the Fermi level less than 0.99 eV above the valence-band top its energy is below zero, so it would form until it had pushed the Fermi level back. No growth is in equilibrium with so unstable a crystal. Its own atoms' chemical potentials are on average 0.19 eV higher than those that are used, and one element's may be many times that, which would shift the formation energies, but not the levels."]}, "run_times": {"this_property": ["Our DFT code, r²SCAN single point, 4 runs: from 9 s (14 atoms, 48 k-points) to 86 s (56 atoms, 1 k-point, spin-polarised) on 4 vCPUs (Intel Xeon), summing to 3.0 min.", "Our DFT code, HSE06 single point with band energies (14 atoms, 24 k-points, bands at 7 k-points): 73 s on 16 vCPUs (AMD EPYC).", "Our DFT code, r²SCAN single point with band energies (14 atoms, 75 k-points, bands at 4 k-points): 12 s on 4 vCPUs (AMD EPYC).", "Our DFT code, r²SCAN DFPT Γ-point phonons, permittivity and Born charges with their ground state (14 atoms, 48 k-points, further k-points of its own for the field's response): 26 s on 16 vCPUs (AMD EPYC).", "pydefect, finite-size charge corrections, 10 runs: 2 to 3 s each on 4 vCPUs, summing to 25 s.", "Its runs, timed or not, include those on the perfect crystal, and any on an element, but not those behind its hull of competing phases."]}}